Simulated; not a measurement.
{"formula": "Cu6SnWS8", "space_group": "F-43m", "property": "point defect", "of": {"defect": "Cu vacancy"}, "method": {"name": "HSE06 supercell at one k-point, with the atoms held where r²SCAN left them after a search in PBEsol, and corrected for its size", "program": "VASP 6.6.1, with our DFT code for the band gap and the permittivities, and pydefect 0.10.1 for the correction", "known_error": "This sort of defect wasn't checked systematically, but donors' levels deeper than 0.1 eV were 0.3 eV from measured ones on average, and anion vacancies' 0.5 eV."}, "notes": ["Charges from +1 to −1 were calculated, in a supercell of 64 atoms whose images lie 10.8 Å apart. There, at one mean-value k-point, away from Γ, VASP relaxed five defect structures with PBEsol, and then, with r²SCAN, the best at each charge that the defect held. A relaxation stops, often at its first step in the second functional, once it is predicted to gain under 4 meV more in the first or 8 meV in the second, and that gain is counted. One that runs out of steps may have up to 50 meV left. The size correction (after Kumagai and Oba) uses a static permittivity of 8.4.", "The remaining notes are on the crystal's structure and ground state.", "r²SCAN puts Cu's and Ag's filled d levels too high, so such a compound's gap is typically 0.6 to 1.1 eV too narrow, and can close."], "caution": "Some of these results are doubtful; see the notes after them.", "values": {"host_band_gap_eV": 1.6, "stable_charges": [0, -1], "further_charges_may_be_stable": true, "transition_levels": [{"charges": "0/-1", "above_valence_band_eV": null, "below_conduction_band_eV": null}]}, "structure": {"cell": {"a": 10.808}, "sites": [["Cu", "24f", 0.2515, 0, 0], ["Sn", "4c", 0.25, 0.25, 0.25], ["W", "4a", 0, 0, 0], ["S", "16e", 0.3803, 0.3803, 0.3803], ["S", "16e", 0.8795, 0.8795, 0.8795]], "relaxed_in": "r²SCAN", "starting_structure": "a calculated one from the Materials Cloud three-dimensional crystals database, as copied in the data set Massive Atomic Diversity"}, "ground_state": {"method": "r²SCAN", "program": "our DFT code", "energy_above_hull_meV_per_atom": 0, "magnetic_order": "none"}, "notes_on_the_results": {"notes": ["VASP then ran HSE06 on two of the defect's structures and on the perfect cell, with the atoms held. Those are the states that were stable in r²SCAN or might become so, and the hybrid hasn't tested any other charge. The valence-band top is the perfect cell's highest level, moved by r²SCAN's step from its k-point to the true top, and the gap of 1.6 eV is HSE06's by our DFT code. These values leave out spin–orbit coupling, which narrows the ground state's gap by 0.03 eV.", "As the Fermi level rises through the gap, the defect's charge goes from 0 to −1. (0/−1) isn't settled: at a charge of 0, no state was found that holds its hole, but with a calculated band mass of 1.6 free-electron masses that would be bound too tightly for a hydrogen-like model. It isn't known whether the defect can turn positive.", "Counting from the valence-band top, the study from r²SCAN's energies, in the same gap, has (0/−1) not settled.", "At a charge of −1, its 4 nearest S (at first 2.31 Å away) move by under 0.05 Å on average, and its nearest W (at first 2.72 Å away) moves by under 0.05 Å on average.", "In HSE06 some of the charge is in a band at a charge of 0, so that state is left out.", "These further numbers aren't settled. A state at a charge of 0 isn't counted, since some of the charge is in a band. If it is counted, then by HSE06's own states, at 0 and −1, (0/−1) lies 0.23 eV above the valence-band top. The energy of so spread a hole depends on the cell. At its one k-point, the perfect crystal's highest filled level lies 0.07 eV below the valence-band top, and the hole gains up to 0.10 eV by exchange with itself.", "The remaining notes are on the crystal's structure and ground state.", "Learned potentials relaxed some other structures of this formula and put them higher, and DFT didn't calculate them, so one may still be lower."]}, "run_times": {"this_property": ["Our DFT code, r²SCAN single point (16 atoms, 3×3×3 k-mesh): 11 s on 4 vCPUs (AMD EPYC).", "Our DFT code, HSE06 single point (16 atoms, 4×4×4 k-mesh): 38 s on 16 vCPUs (AMD EPYC).", "Our DFT code, r²SCAN single point with band energies (16 atoms, 4×4×4 k-mesh, bands at 4 k-points): 13 s on 4 vCPUs (AMD EPYC).", "Our DFT code, r²SCAN DFPT Γ-point phonons, permittivity and Born charges with their ground state (16 atoms, 5×5×5 k-mesh, further k-points of its own for the field's response): 98 s on 16 vCPUs (AMD EPYC).", "pydefect, finite-size charge corrections, 5 runs: 2 to 4 s each on 4 vCPUs (AMD EPYC), summing to 13 s.", "Its runs, timed or not, include those on the perfect crystal, and the semilocal search for the defect's structures."]}}